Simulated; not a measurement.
{"step": "PF* → F* + P*", "face": "Mo₅Si₃(110)", "about": "Part of a network of reactions for the thermal atomic layer deposition of Mo5Si3 on itself. The slab was cut from the crystal at rev-vdW-DF2's lattice (a = 9.661, c = 4.905 Å), and is 6.8 Å thick, with its lowest 39% of atoms held and Si outermost. In rev-vdW-DF2 it had the lowest surface energy of 18 endings of 3 low-index faces that aren't polar, each in its smallest cell, at chemical potentials midway between those of the film's equilibria with its two neighbouring solids. In rev-vdW-DF2's tests of this slab with Cl, CO and an adatom, a finer k-mesh than the energies' moved an energy of adsorption by up to 0.01 eV (0.7%), a wider cell (where the site was the same) by 0.010 eV (0.5%), and more held layers by 0.11 eV (5.8%), where the percentages are of those energies' mean size.", "method": "Plane-wave PAW DFT in our DFT code. rev-vdW-DF2 made the structures and vibrations, from starts that learned potentials proposed, and r²SCAN+rVV10, optB88-vdW and RPBE are single points on those structures. optB88-vdW is close kin to rev-vdW-DF2, so their agreement shows little, and RPBE has no dispersion, so it binds large fragments too weakly. A star marks what is adsorbed. Each fragment is alone in its cell on a clean face, where a film that grows is crowded and rough. Energies are electronic, with no zero-point energy unless they say so. The slab is Mo30Si24, with its lowest 21 atoms held, in a cell of 1.01 nm² by 22.5 Å, with a dipole correction. Its k-mesh is 2×2 shifted for structures and 3×3 for energies, which are extrapolated from a Gaussian smearing of 0.2 eV. Each energy had a search for lower electronic states. rev-vdW-DF2's also tested for a magnet, and the other methods have spin only where it found one. Wavenumbers are with the slab held still, so by the reduced mass the stretch of a bond to one of its atoms is too low, by up to about half where that atom is much the lighter. Reactants and products are each at their lowest found, and apart, from runs that aren't among those timed here. Atoms count as bonded within 1.22 times the sum of their covalent radii plus 0.1 Å, and hollows of different stacking aren't told apart.", "search": "The learned potential PET-MAD began 18 scans and 40 guesses with the bonds half made, and refined the lowest, which it also tried at 24 other places. Another learned potential climbed from 32 copies of the lowest tops. DFT tried 1 of the lowest paths, and a lower one may exist. Moves between sites and conformers are taken to be faster than the step. One calculator jumped between all these structures, which is the likely cause of any warning on its trajectory's energy.", "known_errors": ["Against 15 barriers of small molecules on Ru, Rh, Ir and NiAl, derived from measurements (three are those of functionals that match molecular beams, one of them RPBE), the mean absolute error was 0.41 eV (46% of the mean size) in rev-vdW-DF2, 0.50 (55%) in r²SCAN+rVV10, 0.35 (39%) in optB88-vdW and 0.16 (18%) in RPBE. On average rev-vdW-DF2 put the 7 from the gas 0.56 eV (77%) too low, the 5 splittings on the surface 0.29 eV (31%) too low and the 3 recombinations 0.28 eV (22%) too high. In rev-vdW-DF2, 29 differences between them of over 0.2 eV (0.87 on average) were 58% off, and 86% had the right sign. So rev-vdW-DF2 missed our pass mark (0.2 eV and 25%, with differences under 50% off and 85% right in sign). RPBE met it. Trends between faces are barely tested. No measured case had a halogen, a precursor or a large ligand, or was on Mo or a silicide.", "A random 162 steps were searched again on PET-MAD alone, about three times as hard and from another seed. In rev-vdW-DF2 its top was over 0.1 eV lower (about 14% of a typical barrier) in 24, and that much higher in 11. Only 10 of the lower ones were converged saddles that lead to the products, and those were at most 0.5 eV lower.", "As a test of the program alone, VASP made r²SCAN+rVV10 single points on the same structures for 1099 steps of smaller fragments without spin. Its barriers differed from our DFT code's by a mean 0.004 eV (0.6% of their mean size), and by at most 0.03."], "outcome": "The top is a saddle that was converged on DFT's forces, with a negative curvature along its mode. DFT relaxations from its two sides gave the structures before and after it. Those could stop at 0.05 eV/Å, so either may be a shelf and no true minimum.", "top_above_the_reactants_eV": {"rev-vdW-DF2": 0.18, "r²SCAN+rVV10": 0.23, "optB88-vdW": 0.18, "RPBE": 0.26, "range": "0.08 eV, 38% of their mean size (0.05 eV without RPBE)"}, "reaction_energy_eV": {"rev-vdW-DF2": -1.1, "r²SCAN+rVV10": -1.27, "optB88-vdW": -1.08, "RPBE": -1.09, "range": "0.19 eV, 17% of their mean size (0.19 eV without RPBE)", "signs": "agree"}, "rates": {"about": "By transition-state theory, at kT/h over the highest in free energy of the top and the two sides, with no tunnelling, diffusion or count of equivalent paths. Where two fragments meet, a constant is per site, and is to be multiplied by both coverages. The adsorbate's atoms vibrate harmonically on a rigid slab, with imaginary modes and those under 50 cm⁻¹ raised to that, which understates the entropy of what is loosely bound.", "°C": [200, 300, 400], "forward": {"rev-vdW-DF2_zero_point_change_to_the_top_eV": -0.02, "rev-vdW-DF2_prefactor_over_the_top_at_300_°C_per_s": "1.7e+12", "log10_rate_constant_per_s": {"rev-vdW-DF2": [10.5, 10.8, 11.0], "r²SCAN+rVV10": [9.9, 10.3, 10.6], "optB88-vdW": [10.4, 10.8, 11.0], "RPBE": [9.6, 10.1, 10.4], "range": [0.9, 0.7, 0.6], "range_without_RPBE": [0.6, 0.5, 0.4]}}, "backward": {"rev-vdW-DF2_zero_point_change_to_the_top_eV": -0.02, "rev-vdW-DF2_prefactor_over_the_top_at_300_°C_per_s": "4.9e+12", "log10_rate_constant_per_s": {"rev-vdW-DF2": [-0.7, 1.7, 3.3], "r²SCAN+rVV10": [-3.1, -0.3, 1.6], "optB88-vdW": [-0.6, 1.7, 3.4], "RPBE": [-1.4, 1.1, 2.8], "range": [2.5, 2.0, 1.8], "range_without_RPBE": [2.5, 2.0, 1.8]}}}, "in_rev-vdW-DF2": {"apart": {"PF*": "P to 2 Mo", "F*": "F to 1 Si", "P*": "P to 2 Mo and 1 Si"}, "along_the_path": {"before": {"eV_against_the_top_on_the_structures_mesh": -0.15, "parting_F1–P2_Å": 1.66, "bonded": "P to 2 Mo"}, "top": {"eV_against_the_top_on_the_structures_mesh": 0.0, "parting_F1–P2_Å": 1.81, "bonded": "F to 1 Si; P to 2 Mo"}, "after": {"eV_against_the_top_on_the_structures_mesh": -0.87, "parting_F1–P2_Å": 3.23, "bonded": "F to 1 Si; P to 2 Mo and 1 Si"}}, "at_the_top": {"bonds_to_the_slab_Å": {"F1–Si(s)": [2.19], "P2–Mo(s)": [2.4, 2.4]}, "own_bonds_Å": {"F1–P2": 1.81}, "bader_charge_e": -0.66, "bader_charges_e": {"F1": -0.79, "P2": 0.12}, "work_function_eV": {"clean": 4.92, "with_it": 5.14}, "d_band_centre_of_the_bonded_atoms_when_clean_eV": -0.32, "largest_move_of_a_slab_atom_Å": 0.14, "wavenumbers_cm-1": "137i 137 140 256 329 421", "structure_Å": "F1 0.00 0.00 1.25; P2 -1.32 1.23 1.08; Si(s) 0.37 -0.34 -0.88; Mo(s) -0.58 2.41 -0.88; Mo(s) -2.45 0.40 -0.88"}}, "run_times": ["a search for a fragment's poses with the learned potential PET-MAD (56 atoms): 143 s on 16 vCPUs (AMD EPYC).", "a search for a step's saddles with the learned potential PET-MAD (56 atoms): 738 s on 16 vCPUs (Intel Xeon).", "rev-vdW-DF2 search for a saddle and its ends in our DFT code, with the learned potential PET-MAD choosing the steps (56 atoms): 509 s on 16 vCPUs (Intel Xeon).", "rev-vdW-DF2 relaxation of a slab in our DFT code (54 atoms): 20 s on 16 vCPUs (AMD EPYC).", "rev-vdW-DF2 single point on a slab in our DFT code, with a search for lower electronic states, 3 runs (54 to 56 atoms): 14 to 173 s each on 16 vCPUs (AMD EPYC, Intel Xeon).", "r²SCAN+rVV10 single point on a slab in our DFT code, with a search for lower electronic states, 2 runs (54 to 56 atoms): 78 to 105 s each on 16 vCPUs (AMD EPYC, Intel Xeon).", "optB88-vdW single point on a slab in our DFT code, with a search for lower electronic states, 2 runs (54 to 56 atoms): 19 to 41 s each on 16 vCPUs (AMD EPYC).", "RPBE single point on a slab in our DFT code, with a search for lower electronic states, 2 runs (54 to 56 atoms): 16 to 49 s each on 16 vCPUs (AMD EPYC, Intel Xeon).", "searches for saddles and their ends with a learned potential, and not DFT (56 atoms): 4 s on one shared H100.", "rev-vdW-DF2 force constants of an adsorbate by finite differences in our DFT code (56 atoms): 140 s on 16 vCPUs (AMD EPYC)."]}